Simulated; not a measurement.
{"material": "amorphous La₅₉Ti₄₁ oxide", "nominal_atomic_percent": {"La": 21.81, "O": 63.03, "Ti": 15.16}, "how_its_cells_were_made": "The learned potential PET-MAD-S 1.6 cooled 6 melts of about 100 atoms (starting temperature 3800 to 4000 K) at 83 to 87 K/ps, with its pressure corrected to DFT's, to 45% of their starting temperature, and then to 300 K in a few ps. VASP, in r²SCAN+rVV10 without spin, then relaxed each glass's atoms and volume at 0 K. Springs kept the hot anions from pairing. So fast a quench leaves more disorder than a real glass has, and the composition may really crystallise or unmix.", "cell": "Number 4 of 6. One cell's values scatter about the glass's.", "atoms_in_the_cell": {"La": 22, "O": 63, "Ti": 15}, "structure": {"method": "A learned potential's quench, last relaxed in r²SCAN+rVV10 by our DFT code.", "cubic_cell_side_angstrom": 11.242, "positions_angstrom": {"La": [[3.18, 9.78, 7.9], [8.83, 5.63, 8.96], [9.06, 1.2, 10.97], [7.34, 9.43, 8.77], [1.19, 9.12, 4.05], [7.92, 2.28, 3.41], [9.86, 4.52, 1.25], [4.83, 6.03, 3.1], [1.4, 5.19, 3.95], [1.83, 1.25, 5.53], [10.06, 8.84, 0.19], [10.86, 10.87, 8.06], [4.57, 2.07, 2.59], [2.87, 4.13, 0.58], [6.35, 10.18, 1.89], [1.28, 6.21, 8.96], [8.91, 7.56, 3.67], [10.33, 3.68, 6.17], [5.17, 6.11, 9.22], [7.03, 5.05, 5.82], [1.85, 11.14, 0.06], [3.41, 2.88, 8.35]], "O": [[10.5, 7.43, 8.32], [4.56, 5.45, 5.52], [9.08, 1.39, 8.36], [1.4, 9.94, 9.35], [10.27, 9.37, 2.83], [2.31, 1.88, 1.51], [10.22, 2.09, 2.04], [10.82, 4.52, 8.29], [0.49, 2.01, 7.47], [4.75, 8.57, 9.57], [4.16, 1.59, 4.85], [1.31, 8.77, 1.22], [4.62, 3.94, 10.07], [4.62, 8.12, 6.46], [2.78, 6.92, 10.78], [6.93, 2.4, 9.76], [5.51, 1.76, 0.5], [9.94, 3.46, 10.45], [2.04, 7.76, 7.29], [5.31, 2.94, 6.81], [6.13, 0.59, 8.21], [0.03, 6.7, 2.63], [2.67, 3.48, 6.14], [6.19, 0.67, 3.32], [4.83, 8.83, 3.55], [7.05, 5.26, 10.71], [8.92, 4.12, 4.38], [10.69, 8.3, 5.21], [3.66, 0.72, 7.12], [6.58, 10.69, 10.65], [8.44, 0.14, 1.82], [9.16, 6.2, 6.18], [1.64, 3.72, 9.81], [7.3, 1.4, 6.02], [3.92, 9.86, 0.77], [11.21, 6.46, 11.15], [6.91, 6.45, 7.91], [1.43, 10.35, 6.17], [0.56, 5.68, 6.12], [3.39, 3.98, 3.54], [8.13, 6.0, 1.91], [9.29, 0.42, 4.42], [0.82, 4.01, 1.85], [3.36, 5.58, 7.9], [5.95, 3.66, 4.11], [0.77, 0.34, 3.3], [9.29, 10.18, 9.74], [7.97, 8.48, 1.52], [5.46, 7.35, 0.8], [0.14, 1.21, 9.97], [10.8, 10.99, 0.83], [3.78, 0.75, 9.82], [8.67, 10.11, 6.88], [7.8, 3.12, 1.1], [2.68, 6.12, 1.98], [8.14, 3.76, 7.47], [6.61, 7.04, 4.51], [2.65, 7.12, 4.62], [7.5, 9.45, 4.27], [5.16, 4.28, 1.4], [5.9, 10.44, 5.95], [0.58, 2.89, 4.28], [8.17, 7.61, 10.34]], "Ti": [[4.24, 3.63, 5.26], [5.28, 0.97, 6.26], [0.07, 2.91, 9.25], [10.12, 11.14, 2.6], [7.31, 6.97, 0.62], [5.81, 8.7, 4.96], [1.23, 7.0, 1.19], [3.32, 6.83, 6.34], [7.94, 10.88, 5.44], [10.68, 7.06, 6.53], [0.7, 2.23, 2.56], [5.59, 0.87, 10.08], [7.52, 2.07, 7.94], [4.03, 8.28, 11.21], [6.31, 3.59, 0.09]]}}, "density": {"method": "The volume that VASP's r²SCAN+rVV10 gave after the learned potential's quench.", "known_error": "It was 4% from the measured density (root mean square) in 45 oxide glasses and dense films.", "g_per_cm3": 5.59}, "thermal_conductivity": {"method": "Calculated by the harmonic theory of Allen and Feldman, in r²SCAN+rVV10 without spin, by our plane-wave PAW DFT code. That relaxed the cell's atoms again at its volume, to 0.003 eV/Å, and found its force constants by perturbation theory, at 500 eV and Γ. They were interpolated to 4×4×4 wavevectors, with the long-ranged forces of the Born charges. A mode's diffusivity sums its couplings to the others by the heat flux, and we gave that sum's delta function a Gaussian's standard deviation of 0.98 meV, which is four spacings of the lower half of the modes. The modes have Bose–Einstein statistics, and the structure is frozen at every temperature. Anharmonicity, the long free paths of sound waves, any electrons' heat and a film's interfaces are left out.", "known_error": "It usually reads low, and it failed its check on films. For about 55 bulk oxide glasses at room temperature, it gave a median 0.8 of the measured value, and 0.65 to 1.1 for eight in ten. About a quarter of those were measured as diffusivities, which we multiplied by our own heat capacities. For 19 oxide and nitride films the median was 0.8 too, but that range was 0.5 to 1.6, and it predicted the changes between one laboratory's films no better than assuming none. In–Zn and In–Ga–Zn oxides read 0.45 to 0.75, and no oxide of Hf or Zr could be checked. Other temperatures are nearly unchecked, and the cold values can be much lower still, as Si₃N₄'s was at 100 K.", "at_300_k_w_per_m_k": 0.769, "along_x_y_and_z_at_300_k_w_per_m_k": [0.764, 0.757, 0.786], "by_temperature_w_per_m_k": {"100 K": 0.381, "150 K": 0.529, "200 K": 0.638, "250 K": 0.715, "300 K": 0.769, "400 K": 0.836, "500 K": 0.872, "600 K": 0.894}}, "dielectric_response": {"method": "Perturbation theory in r²SCAN+rVV10 by our DFT code, on a shifted 2×2×2 mesh, with the ions' part from the harmonic modes at Γ. One soft mode can dominate that part in a cell.", "known_error": "These weren't themselves checked against measurements. In 356 oxide cells both constants were a median 2% above those of a method in VASP, whose static constant erred by about 25% against measured oxides. That one was 1.6 to 1.8 times too high for five of nine films with much La or Zr, and only 0.4 to 0.6 of the four highest measured constants, those of Nb₂O₅, SrTa₂O₆, LaLuO₃ and a bismuth borate.", "electronic_dielectric_constant": 4.57, "static_dielectric_constant": 25.3, "mean_born_charges_e": {"La": 4.24, "O": -2.55, "Ti": 4.5}}, "run_times": ["r²SCAN+rVV10 relaxation, perturbation theory with a field and Allen–Feldman sums in our DFT code (100 atoms): 567 s on 16 vCPUs (AMD EPYC)."]}